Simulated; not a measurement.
{"material": "amorphous Ta₀.₆Si₀.₄O₂.₃ on Si", "family": "amorphous insulators on silicon, germanium and other cubic channels", "design": {"channel": "Si", "host": "Ta", "guest": "Si", "share": 0.4, "nitrogen": 0}, "what": "one cell of amorphous Ta₀.₆Si₀.₄O₂.₃", "formula": "Ta18O69Si12", "method": "Quenched from the melt with the learned potential PET-MAD, which also gave the vibrations, and relaxed with its cell in r²SCAN (our DFT code). The gap with vibrations is from one snapshot, so its difference from the gap at rest is noisy. A gap is at Γ. It passes over one filled level for every 20 anions, and up to as many empty ones that are spread over fewer than ten atoms. The optical permittivity is from r²SCAN in VASP.", "check_against_measurements": {"summary": "This method failed its check, against internal photoemission from one group on 12 channels and photoemission from seven groups on silicon. Between channels, a change in the insulator's conduction edge over the channel's valence edge was 0.68 eV off (root mean square), where 0.5 was allowed and predicting no change gives 0.70. A change of insulator was 0.69 eV off for electrons, against 0.64, and 0.87 for holes, against 0.92. Without silica, both were about twice as far off as predicting no change. Against internal photoemission, the conduction edges of insulators other than silica lay 0.5 eV too low on silicon, on average, and 0.5 eV too high on germanium. Barriers for holes were 0.7 eV too high on average, and Al₂O₃'s and HfO₂'s on silicon 0.9 to 2.3 eV too high. Nine of the alloy channels weren't compared, SiGe among them. The channel's gap, which the barrier for electrons subtracts, is unchecked, as are the density, the permittivity and the bonds.", "properties": {}}, "caveats": ["By our own rule, a cell is partly crystallised if its cations' strongest Bragg peak is over half a perfect crystal's. Glassy ones have 0.15 to 0.4 of it, and some lie between.", "The hybrid's gaps of these glasses can miss those of real films by about 2 eV either way. Silica's is 9.9 eV against a measured 8.9 (Afanas'ev and Stesmans, 2000)."], "quench_ps": 13.8, "partly_crystallised": false, "density_g_cm3": 4.964, "optical_permittivity_zz": 3.096, "gap_ev": {"r2scan": 4.157, "hse06": 5.195, "dielectric_dependent_pbe0": 6.664, "dielectric_dependent_pbe0_with_vibrations": 6.324}, "cations": {"Si": {"anions_around": 4.0, "median_bond_angstrom": 1.62}, "Ta": {"anions_around": 5.389, "median_bond_angstrom": 1.93}}, "largest_force_left_ev_angstrom": 0.037, "structure_from_learned_potential": {"lattice_angstrom": [[11.606, 0.0, 0.0], [0.0, 11.606, 0.0], [0.0, 0.0, 11.606]], "sites_fractional": [["O", 0.3701, 0.8001, 0.5062], ["O", 0.2741, 0.6852, 0.6941], ["O", 0.4358, 0.7538, 0.9877], ["Si", 0.0363, 0.396, 0.9499], ["Si", 0.6678, 0.4224, 0.3262], ["O", 0.9354, 0.739, 0.4132], ["Ta", 0.5559, 0.0367, 0.6506], ["Si", 0.8964, 0.0065, 0.1938], ["O", 0.6053, 0.5078, 0.4144], ["O", 0.4555, 0.0695, 0.7677], ["Ta", 0.3406, 0.5757, 0.2422], ["O", 0.3886, 0.5768, 0.405], ["O", 0.1568, 0.3827, 0.8821], ["Si", 0.5137, 0.2658, 0.1698], ["O", 0.9547, 0.3387, 0.2343], ["O", 0.9637, 0.5105, 0.386], ["O", 0.7666, 0.0388, 0.2397], ["O", 0.7828, 0.6109, 0.5506], ["O", 0.1136, 0.3092, 0.6746], ["O", 0.1894, 0.8092, 0.0672], ["Ta", 0.2902, 0.0002, 0.7913], ["Ta", 0.1188, 0.7394, 0.7534], ["O", 0.0379, 0.5058, 0.0358], ["O", 0.7947, 0.2039, 0.8479], ["O", 0.7067, 0.0873, 0.6751], ["O", 0.4953, 0.1199, 0.5248], ["O", 0.2661, 0.2253, 0.3956], ["O", 0.5818, 0.323, 0.2787], ["Ta", 0.6238, 0.5066, 0.0759], ["O", 0.5292, 0.3566, 0.06], ["Ta", 0.7711, 0.3667, 0.8211], ["O", 0.4309, 0.9368, 0.184], ["Si", 0.5182, 0.6145, 0.4372], ["O", 0.9726, 0.1195, 0.1787], ["Si", 0.9394, 0.7759, 0.2806], ["Ta", 0.4244, 0.8603, 0.3556], ["Ta", 0.3313, 0.1266, 0.5106], ["O", 0.0134, 0.2802, 0.0257], ["O", 0.601, 0.3326, 0.807], ["Ta", 0.9444, 0.6106, 0.5169], ["O", 0.9294, 0.4021, 0.8577], ["O", 0.2325, 0.5943, 0.1229], ["Ta", 0.6116, 0.9984, 0.2036], ["Ta", 0.2483, 0.2954, 0.7723], ["Si", 0.2685, 0.2875, 0.2703], ["Ta", 0.9658, 0.3157, 0.6171], ["O", 0.535, 0.6366, 0.5812], ["O", 0.7574, 0.8226, 0.8961], ["O", 0.545, 0.7349, 0.3756], ["O", 0.6455, 0.6651, 0.0138], ["O", 0.4962, 0.5387, 0.9409], ["O", 0.6474, 0.8842, 0.102], ["O", 0.2761, 0.0216, 0.6209], ["O", 0.9619, 0.9155, 0.2766], ["O", 0.9711, 0.4797, 0.6124], ["O", 0.9617, 0.7823, 0.7863], ["Ta", 0.34, 0.8583, 0.0681], ["Si", 0.5313, 0.6757, 0.9248], ["O", 0.7254, 0.5418, 0.7709], ["O", 0.0578, 0.6866, 0.6062], ["Ta", 0.467, 0.3793, 0.8776], ["O", 0.8041, 0.3483, 0.6658], ["O", 0.1588, 0.2449, 0.1975], ["O", 0.5496, 0.8831, 0.6207], ["O", 0.3427, 0.7528, 0.2506], ["O", 0.7259, 0.4365, 0.9783], ["O", 0.567, 0.9521, 0.351], ["O", 0.3683, 0.2609, 0.9047], ["O", 0.3202, 0.2422, 0.6289], ["O", 0.7825, 0.3692, 0.3811], ["O", 0.382, 0.2437, 0.2009], ["O", 0.341, 0.9946, 0.3985], ["O", 0.5699, 0.1431, 0.1378], ["O", 0.8162, 0.7543, 0.2157], ["O", 0.708, 0.4959, 0.212], ["O", 0.1319, 0.6644, 0.8929], ["O", 0.4799, 0.5494, 0.1734], ["Si", 0.8259, 0.1104, 0.7476], ["Ta", 0.6843, 0.6535, 0.6718], ["O", 0.9773, 0.2941, 0.4572], ["O", 0.3248, 0.9729, 0.9597], ["O", 0.5464, 0.6993, 0.7877], ["O", 0.9263, 0.161, 0.6672], ["Ta", 0.0894, 0.6609, 0.0612], ["O", 0.2761, 0.4262, 0.2767], ["Ta", 0.4129, 0.7562, 0.655], ["Si", 0.8416, 0.8485, 0.7894], ["O", 0.3864, 0.8619, 0.7677], ["Si", 0.026, 0.2455, 0.1589], ["O", 0.9305, 0.7151, 0.0183], ["O", 0.2107, 0.1398, 0.815], ["O", 0.8746, 0.9405, 0.0713], ["O", 0.3666, 0.4257, 0.7637], ["Si", 0.921, 0.3799, 0.3608], ["O", 0.764, 0.7936, 0.6846], ["O", 0.0388, 0.7032, 0.2143], ["O", 0.8655, 0.9846, 0.7883], ["Ta", 0.7973, 0.7982, 0.0547], ["O", 0.1658, 0.8917, 0.78]]}, "structure_after_r2scan": {"lattice_angstrom": [[11.523, -0.064, -0.036], [-0.064, 11.661, -0.094], [-0.036, -0.094, 11.698]], "sites_fractional": [["O", 0.3722, 0.8011, 0.5073], ["O", 0.275, 0.6888, 0.6944], ["O", 0.4351, 0.7543, 0.9842], ["Si", 0.036, 0.3934, 0.9524], ["Si", 0.6653, 0.424, 0.3247], ["O", 0.9377, 0.7367, 0.4116], ["Ta", 0.557, 0.0399, 0.6498], ["Si", 0.8963, 0.0047, 0.1968], ["O", 0.6049, 0.512, 0.4111], ["O", 0.4615, 0.0712, 0.7702], ["Ta", 0.3402, 0.576, 0.2428], ["O", 0.388, 0.5787, 0.4056], ["O", 0.1561, 0.3757, 0.8853], ["Si", 0.5124, 0.2656, 0.1673], ["O", 0.9465, 0.3349, 0.2347], ["O", 0.9647, 0.5085, 0.3845], ["O", 0.7666, 0.0387, 0.2417], ["O", 0.782, 0.6127, 0.5491], ["O", 0.1126, 0.3147, 0.6739], ["O", 0.1902, 0.8087, 0.0652], ["Ta", 0.2955, 0.0006, 0.7888], ["Ta", 0.1187, 0.7388, 0.7563], ["O", 0.0381, 0.5057, 0.0354], ["O", 0.7974, 0.2056, 0.8475], ["O", 0.7093, 0.0881, 0.6743], ["O", 0.496, 0.1231, 0.5246], ["O", 0.2748, 0.2255, 0.3925], ["O", 0.5765, 0.3243, 0.2788], ["Ta", 0.6234, 0.5069, 0.0753], ["O", 0.5306, 0.3561, 0.0599], ["Ta", 0.771, 0.3664, 0.82], ["O", 0.4298, 0.9351, 0.1833], ["Si", 0.5187, 0.6178, 0.4368], ["O", 0.9729, 0.1172, 0.1781], ["Si", 0.9395, 0.7766, 0.2811], ["Ta", 0.4238, 0.8588, 0.3568], ["Ta", 0.3329, 0.1247, 0.5083], ["O", 0.0101, 0.2804, 0.0285], ["O", 0.6007, 0.3296, 0.8054], ["Ta", 0.9436, 0.6105, 0.5147], ["O", 0.9295, 0.4026, 0.8596], ["O", 0.2301, 0.5946, 0.1258], ["Ta", 0.6101, 0.9987, 0.2037], ["Ta", 0.2466, 0.2929, 0.771], ["Si", 0.27, 0.2873, 0.2693], ["Ta", 0.9638, 0.3163, 0.6148], ["O", 0.5366, 0.6398, 0.5797], ["O", 0.7577, 0.8275, 0.899], ["O", 0.5464, 0.7372, 0.3762], ["O", 0.6453, 0.6652, 0.0129], ["O", 0.494, 0.5376, 0.9411], ["O", 0.6469, 0.8837, 0.1034], ["O", 0.285, 0.0183, 0.6211], ["O", 0.9605, 0.9163, 0.2813], ["O", 0.9664, 0.479, 0.6075], ["O", 0.9635, 0.7864, 0.7933], ["Ta", 0.3409, 0.8615, 0.0629], ["Si", 0.5299, 0.6737, 0.924], ["O", 0.7296, 0.5415, 0.7692], ["O", 0.0543, 0.6868, 0.6097], ["Ta", 0.4678, 0.3766, 0.8781], ["O", 0.802, 0.3458, 0.6655], ["O", 0.1544, 0.2478, 0.202], ["O", 0.5503, 0.8864, 0.6221], ["O", 0.3419, 0.7511, 0.2547], ["O", 0.7241, 0.4393, 0.9751], ["O", 0.5658, 0.954, 0.3499], ["O", 0.3682, 0.2592, 0.9043], ["O", 0.3154, 0.2387, 0.6277], ["O", 0.7786, 0.371, 0.3824], ["O", 0.3786, 0.2431, 0.1929], ["O", 0.3379, 0.9919, 0.3991], ["O", 0.5704, 0.1432, 0.139], ["O", 0.8155, 0.7535, 0.215], ["O", 0.7078, 0.4927, 0.2104], ["O", 0.1319, 0.6628, 0.8929], ["O", 0.4796, 0.5517, 0.1721], ["Si", 0.8288, 0.1118, 0.7478], ["Ta", 0.6865, 0.6526, 0.6735], ["O", 0.9741, 0.293, 0.4555], ["O", 0.3266, 0.9752, 0.9581], ["O", 0.5471, 0.6962, 0.7882], ["O", 0.9287, 0.1622, 0.6671], ["Ta", 0.0883, 0.6614, 0.0605], ["O", 0.2799, 0.4253, 0.2764], ["Ta", 0.4153, 0.7582, 0.6549], ["Si", 0.8429, 0.8518, 0.7939], ["O", 0.3918, 0.8633, 0.7698], ["Si", 0.022, 0.2449, 0.16], ["O", 0.9281, 0.7116, 0.018], ["O", 0.2101, 0.1375, 0.8096], ["O", 0.8761, 0.9355, 0.0759], ["O", 0.3668, 0.4214, 0.7644], ["Si", 0.918, 0.3786, 0.3611], ["O", 0.7654, 0.7932, 0.6893], ["O", 0.0394, 0.707, 0.2126], ["O", 0.8669, 0.9875, 0.7901], ["Ta", 0.7947, 0.795, 0.0555], ["O", 0.1704, 0.8902, 0.7803]]}, "run_times": ["r²SCAN and HSE06 on the channel's crystal in our DFT code (8 atoms): 26 s on 16 vCPUs (Intel Xeon).", "melt, quench and vibrations of the glass with PET-MAD, 6 runs (99 atoms): 1,942 to 2,043 s each on 4 vCPUs (AMD EPYC).", "r²SCAN relaxation of the glass in our DFT code, 6 runs (99 atoms): 217 to 488 s each on 16 vCPUs (AMD EPYC, Intel Xeon).", "levels of the glass in our DFT code, once with HSE06 and twice with dielectric-dependent PBE0, 6 runs (99 atoms): 219 to 528 s each on 16 vCPUs (AMD EPYC, Intel Xeon).", "melt and quench of the insulator on the channel with PET-MAD, 10 runs (213 atoms): 507 to 1,088 s each on 16 vCPUs (AMD EPYC, Intel Xeon).", "r²SCAN relaxation of the stack in our DFT code, 10 runs (213 atoms): 96 to 219 s each on 16 vCPUs (AMD EPYC, Intel Xeon)."]}